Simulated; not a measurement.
{"formula": "CaMg(CO3)2", "space_group": "R-3", "property": "relaxed structure and ground state", "method": {"name": "r²SCAN+D4", "program": "dft", "in_general": "The crystal is relaxed with density functional theory in a plane-wave PAW code, using r²SCAN+D4, with spin. That is r²SCAN, a meta-GGA functional, with the D4 correction for dispersion forces. DFT starts from a learned potential's guess (PET-MAD or PET-OMat) where that lies near the starting structure, and from the starting structure too where the guess goes far. A few collinear magnetic orders are tried wherever a moment survives, and the relaxation keeps the starting symmetry unless such an order lowers it. All this is at 0 K, for perfectly ordered crystals, without zero-point energy, spin–orbit coupling or a Hubbard U. D4 adds an attraction between pairs of atoms, whose strength goes by their elements, their numbers of neighbours and their estimated charges, and a term for triples. For many elements the pairs' strength can change abruptly with the number of neighbours, which put steps of up to 40 meV per atom in the energies of their measured crystals as we scaled the cells. Such steps turned up with Be, Na, Mg, K, Ca, Cr, Mn, Fe, Co, Ni, Rb, Sr, Tc, Ru, Pd, In, Sn, Cs, Ba, Eu, Re, Os, Tl and Pb, though seldom with some of them. Smaller ones, of up to about 7 meV per atom, also turned up with some of the other elements, most often Mo and W."}, "notes": ["The dispersion term of r²SCAN+D4 can change abruptly with an atom's number of neighbours. As we scaled measured crystals' cells, this put steps of up to 29 meV per atom in the energies of some with Mg, and of up to 25 meV per atom in the energies of some with Ca. We didn't check this crystal or its elements' references for such a step. One could make its cell and energy wrong."], "structure": {"cell": {"a": 4.809, "c": 15.912}, "sites": [["Ca", "3a", 0, 0, 0], ["Mg", "3b", 0, 0, 0.5], ["C", "6c", 0, 0, 0.2424], ["O", "18f", 0.0338, 0.2825, 0.2436]], "relaxed_in": "r²SCAN+D4", "starting_structure": "a measured one from the Crystallography Open Database", "before_relaxation": {"space_group": "R-3", "cell": {"a": 4.807, "c": 16.002}, "sites": [["Ca", "3a", 0, 0, 0], ["Mg", "3b", 0, 0, 0.5], ["C", "6c", 0, 0, 0.2429], ["O", "18f", 0.0354, 0.2834, 0.2439]]}}, "values": {"volume_Å3_per_atom": 10.62, "density_g_per_cm3": 2.88, "formation_energy_eV_per_atom": -2.366, "band_gap_eV": 5.88, "least_direct_gap_eV": 6.25, "magnetic_order": "none"}, "measured": ["Measured at 297 K: a = 4.807 Å and c = 16.002 Å (Reeder and Markgraf, American Mineralogist 71, 795, 1986; COD 9001004). The relaxed volume is 0.5% smaller. In the measured cell, the relaxed fractional coordinates put every atom within 0.01 Å of its measured place."], "notes_on_the_results": {"notes": ["Relaxed CaMg(CO₃)₂: space group R-3, 10 atoms in the primitive cell, 10.62 Å³ per atom, 2.88 g/cm³", "Neighbours: Ca has 6 O at 2.38 Å [CaO₆ octahedron]. Mg has 6 O at 2.08 Å [MgO₆ octahedron]. C has 3 O at 1.28 Å. O has 1 C at 1.28 Å, 1 Mg at 2.08 Å and 1 Ca at 2.38 Å. The shortest Ca–Mg distance is 3.84 Å.", "Formation energy: −2.366 eV per atom, from fcc Ca (space group Fm-3m), hcp Mg (space group P6_3/mmc), graphite (space group P6_3/mmc) and O₂ molecules.", "Magnetism: no moments survive from a start with parallel spins.", "Band gap (r²SCAN+D4): 5.88 eV, indirect, from a point near k = (0.47, 0.09, 0.11) to a point near k = (0, 0, 1.15). The least direct gap is 6.25 eV, at the zone-boundary point k = (0, 0.5, 1). Here k is in the reciprocal axes of the conventional cell."]}, "run_times": {"this_calculation": ["r²SCAN+D4 single point, 2 runs (10 atoms): 22 s (98 k-points, spin-polarised) and 32 s (432 k-points) on 4 vCPUs (Intel Xeon).", "r²SCAN+D4 relaxation (10 atoms, 98 k-points, 30 steps): 2.5 min on 4 vCPUs (Intel Xeon).", "r²SCAN+D4 single point with band energies, 3 runs (10 atoms, 98 k-points): from 7 s (bands at 140 k-points) to 12 s (bands at 60 k-points) on 4 vCPUs (Intel Xeon), summing to 26 s.", "Together these used 15 vCPU-minutes."]}}